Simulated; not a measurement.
{"formula": "LiHF2", "space_group": "R-3m", "property": "dielectric response", "method": {"name": "r²SCAN perturbation theory, at 0 K", "program": "dft"}, "notes": ["Any group that turns in the real crystal, and would add to the static permittivity, is held here in one orientation.", "The indices and the reflectance, at normal incidence, hold well below the gap and above the vibrations, and the polarisability is by Clausius and Mossotti's relation. A single permittivity is a mean over directions, and the single index and the reflectance follow from the mean electronic permittivity. The principal indices are listed lowest first, and the birefringence is their spread.", "Tensors have x along a and y in the plane of a and b, and a Born tensor is that of the atom at its site's listed position, with a row for each direction of the field.", "The listed frequencies are harmonic, at Γ and transverse, with each degenerate set given once. Stability away from Γ wasn't calculated.", "The remaining notes are on the crystal's structure and ground state.", "The gap of a halide in r²SCAN is typically 25 to 35% too narrow, by our tests."], "caution": "Some of these results are doubtful; see the notes after them.", "values": {"static_permittivity": 10.9, "electronic_permittivity": 1.88, "ionic_permittivity": 8.98, "refractive_index": 1.37, "principal_refractive_indices": [1.338, 1.338, 1.434], "birefringence": 0.096, "reflectance_below_the_gap": 0.024, "electronic_polarisability_Å3_per_formula_unit": 1.79, "static_permittivity_tensor": [[4.89, 0, 0], [0, 4.89, 0], [0, 0, 22.8]], "electronic_permittivity_tensor": [[1.79, 0, 0], [0, 1.79, 0], [0, 0, 2.06]], "born_charges_e": [{"site": "Li", "mean": 1.07}, {"site": "H", "mean": 0.94, "tensor": [[0.39, 0, 0], [0, 0.39, 0], [0, 0, 2.05]]}, {"site": "F", "mean": -1.0, "tensor": [[-0.73, 0, 0], [0, -0.73, 0], [0, 0, -1.56]]}], "infrared_active_frequencies_cm-1": [261, 312, 1169, 1518], "permittivity_that_each_adds": [6.11, 1.94, 0.13, 0.8], "other_optical_frequencies_cm-1": [163, 692], "highest_polar_longitudinal_frequency_cm-1": 2314}, "measured": ["Measured: refractive index 1.319 (at 589 nm, middle principal value)."], "structure": {"cell": {"a": 2.959, "c": 13.106}, "sites": [["Li", "3a", 0, 0, 0], ["H", "3b", 0, 0, 0.5], ["F", "6c", 0, 0, 0.4134]], "relaxed_in": "r²SCAN", "starting_structure": "a calculated one from the Materials Project"}, "ground_state": {"method": "r²SCAN", "program": "dft", "energy_above_hull_meV_per_atom": 0, "magnetic_order": "none"}, "notes_on_the_results": {"notes": ["Of the 8.98 that the ions add to the mean permittivity, 6.11 comes from the vibration at 261 cm⁻¹ (kinetic energy 80% Li and 17% F), 1.94 from that at 312 cm⁻¹ (85% Li and 15% F) and 0.80 from that at 1518 cm⁻¹ (95% H). The polar vibrations' mean frequency, weighted by what each adds and taken over inverse squares, is 286 cm⁻¹.", "The lowest optical vibration's kinetic energy is 100% F, and the highest one's 95% H.", "A proton lies in a short hydrogen bond, which harmonic vibrations describe poorly.", "The structure's symmetry forbids piezoelectricity."], "on_the_method": {"known_error": "In our tests against measurements, in r²SCAN, electronic permittivities of main-group and closed-shell compounds were typically 4% too high (65 crystals), and static ones under 20 were 4% off (85, mostly measured at room temperature), but no tested crystal was molecular or hydrogen-bonded."}}, "run_times": {"this_property": ["r²SCAN DFPT Γ-point phonons, permittivity and Born charges with their ground state (4 atoms, 256 k-points, further k-points of its own for the field's response): 10 s on 4 vCPUs (Intel Xeon)."]}}